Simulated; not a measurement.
{"step": "Rh(CH2CHCH2)(CO)2* → Rh(CH2CHCH2)(CO)* + CO*", "covered_by": "Si*, 20 in the cell, or 12.6 a nm²", "face": "MnP-type RhSi(011)", "about": "Part of a network of reactions for the thermal atomic layer deposition of RhSi on itself. The slab was cut from the crystal at rev-vdW-DF2's lattice (a = 5.570, b = 3.107, c = 6.393 Å), and is 7.0 Å thick, with its lowest 50% of atoms held and Si outermost. In rev-vdW-DF2 it had the lowest surface energy of 38 endings of 9 low-index faces that aren't polar, each in its smallest cell, at chemical potentials midway between those of the film's equilibria with its two neighbouring solids. In rev-vdW-DF2's tests of this slab with Cl, CO and an adatom, a finer k-mesh than the energies' moved an energy of adsorption by up to 0.02 eV (1.2%), and more held layers by 0.05 eV (3.8%), where the percentages are of those energies' mean size. The film is taken to be this form of the crystal, though it may grow in another, or be amorphous.", "method": "Plane-wave PAW DFT in our DFT code. rev-vdW-DF2 made the structures and vibrations, from starts that learned potentials proposed, and r²SCAN+rVV10, optB88-vdW and RPBE are single points on those structures. optB88-vdW is close kin to rev-vdW-DF2, so their agreement shows little. RPBE has no dispersion, so it binds large fragments too weakly, to the slab and to each other. A star marks what is adsorbed. Energies are electronic, with no zero-point energy unless they say so. PET-MAD ran with D3 dispersion. The slab is Rh48Si48, with its lowest 48 atoms held, in a cell of 1.58 nm² by 27.5 Å, with a dipole correction. Its k-mesh is 2×2 shifted for structures and 2×2 shifted for energies, which are extrapolated from a Gaussian smearing of 0.2 eV. Each energy had a search for lower electronic states. rev-vdW-DF2's also tested for a magnet, and the other methods have spin only where it found one. In a bond or a structure the slab's atoms are marked (s) and the layer's (l), and z is from the slab's highest atom under the layer alone. Atoms count as bonded within 1.22 times the sum of their covalent radii plus 0.1 Å, and hollows of different stacking aren't told apart. Wavenumbers are with the slab held still, so by the reduced mass the stretch of a bond to one of its atoms is too low, by up to about half where that atom is much the lighter. The layer is held still too, so the stretch of a heavy atom's bond to one of its light atoms can be several times too low. The layer serves as the surface. Its atoms stay near their places in the lowest arrangement found in which all touch the slab, and none of the slab's moves by over about 1.8 Å. Each energy is taken against that layer alone. Whatever the equation names is added to the whole layer. Whether such a layer would form, or last at a process's temperature, isn't tested here. Each reactant and product is at its lowest found, in a cell of its own with the whole layer.", "the_layer_alone_in_rev-vdW-DF2": {"copies_by_their_bonds": {"Si to 2 Rh and 1 Si": 8, "Si to 1 Rh and 1 Si": 7, "Si to 1 Si": 3, "Si to 2 Rh": 1, "Si to 1 Rh and 2 Si": 1}, "contacts_of_bonding_length_between_copies": {"Si–Si": 27}}, "search": "The learned potential PET-MAD began 18 scans and 40 guesses with the bonds half made, and refined the lowest. DFT tried 2 of its lowest paths, and a lower one may exist. Moves between sites are taken to be faster than the step.", "known_errors": ["Against 15 barriers of small molecules on Ru, Rh, Ir and NiAl, derived from measurements (three are those of functionals that match molecular beams, one of them RPBE), the mean absolute error was 0.41 eV (46% of the mean size) in rev-vdW-DF2, 0.50 (55%) in r²SCAN+rVV10, 0.35 (39%) in optB88-vdW and 0.16 (18%) in RPBE. On average rev-vdW-DF2 put the 7 from the gas 0.56 eV (77%) too low, the 5 splittings on the surface 0.29 eV (31%) too low and the 3 recombinations 0.28 eV (22%) too high. In rev-vdW-DF2, 29 differences between them of over 0.2 eV (0.87 on average) were 58% off, and 86% had the right sign. So rev-vdW-DF2 missed our pass mark (0.2 eV and 25%, with differences under 50% off and 85% right in sign). RPBE met it. Trends between faces are barely tested. No measured case had a halogen, a precursor or a large ligand, or was on Mo or a silicide.", "In all 26 whole reactions that were checked against tabulated enthalpies (of metal halides, carbonyls and RuO₄), all four methods put the way from the gaseous precursor to the film too far uphill, by a mean 1.6 to 1.9 eV a molecule (47% to 57% of the mean size). Their spread doesn't show this error, and how it's shared among the steps is unknown.", "That check is of clean faces. Among spectators only two values were checked, water's binding among O on Ru and CO's barrier to burning among O on Rh (with 0.44 of a layer, against the measured 0.5), and the mean absolute error was 0.18 eV (20% of the mean size) in rev-vdW-DF2, 0.33 (37%) in r²SCAN+rVV10, 0.18 (21%) in optB88-vdW and 0.27 (30%) in RPBE. These are too few for a pass.", "A lower arrangement may exist. A fragment that is no step's reactant has seldom had such a start.", "Of 161 random states and tops on covered faces, a search twice as long from another seed found one lower by over 0.1 eV for 29 (18%), by 1.12 eV at most, and only a higher one for 25. It found one for 1 of the 2 that had none.", "In 14 random cases with no spin in the narrower cells, VASP's r²SCAN+rVV10 gave the saddles' heights over their two ends within 0.008 eV of this program's on average (1.0% of their mean size), and 0.04 eV at worst."], "outcome": "The top is a saddle that was converged on DFT's forces, with a negative curvature along its mode. DFT relaxations from its two sides gave the structures before and after it. Those could stop at 0.05 eV/Å, so either may be a shelf and no true minimum.", "top_above_the_reactants_eV": {"covered": {"rev-vdW-DF2": 0.92, "r²SCAN+rVV10": 0.86, "optB88-vdW": 0.87, "RPBE": 1.19, "range": "0.33 eV, 34% of their mean size (0.06 eV without RPBE)"}, "clean": {"rev-vdW-DF2": 0.5, "r²SCAN+rVV10": 0.57, "optB88-vdW": 0.42, "RPBE": 0.41}}, "top_above_the_free_molecule_eV": {"covered": {"rev-vdW-DF2": -1.0, "r²SCAN+rVV10": -1.29, "optB88-vdW": -1.09, "RPBE": 0.59, "range": "1.88 eV, 189% of their mean size (0.29 eV without RPBE)", "signs": "differ, but only by RPBE's"}, "clean": {"rev-vdW-DF2": -2.33, "r²SCAN+rVV10": -2.58, "optB88-vdW": -2.31, "RPBE": -0.63}}, "rise_of_the_top_from_the_clean_face_eV": {"rev-vdW-DF2": 1.33, "r²SCAN+rVV10": 1.29, "optB88-vdW": 1.23, "RPBE": 1.22, "range": "0.11 eV, 9% of their mean size (0.10 eV without RPBE)", "signs": "agree"}, "rates": {"about": "By transition-state theory, at kT/h over the highest in free energy of the top and the two sides, with no tunnelling, diffusion or count of equivalent paths. Where two fragments meet, a constant is per site, and is to be multiplied by both coverages. The adsorbate's atoms vibrate harmonically on a rigid slab, with imaginary modes and those under 50 cm⁻¹ raised to that, which understates the entropy of what is loosely bound. They leave out the layer's own vibrations and the entropy of its arrangements. The products apart have no energy here, so no rise to them is counted.", "°C": [200, 300, 400], "forward": {"rev-vdW-DF2_zero_point_change_to_the_top_eV": -0.03, "rev-vdW-DF2_prefactor_over_the_top_at_300_°C_per_s": "7.8e+11", "log10_rate_constant_per_s": {"rev-vdW-DF2": [2.4, 4.1, 5.3], "r²SCAN+rVV10": [3.0, 4.6, 5.7], "optB88-vdW": [3.0, 4.5, 5.6], "RPBE": [-0.5, 1.7, 3.2], "range": [3.5, 2.9, 2.5], "range_without_RPBE": [0.6, 0.5, 0.4]}}, "from_the_gas": {"about": "Of an ideal gas that is trapped at every collision, and then either leaves or takes this step, on 15 sites a nm².", "collisions_per_site_and_s_at_10_Pa": [5700.0, 5200.0, 4800.0], "log10_chance_per_collision": {"rev-vdW-DF2": [0.0, 0.0, 0.0], "r²SCAN+rVV10": [0.0, 0.0, 0.0], "optB88-vdW": [0.0, 0.0, 0.0], "RPBE": [-12.8, -11.6, -10.7], "range": [12.8, 11.6, 10.7], "range_without_RPBE": [0.0, 0.0, 0.0]}}}, "in_rev-vdW-DF2": {"apart": {"Rh(CH2CHCH2)(CO)2*": "Rh to 2 Si; C to 1 Si"}, "along_the_path": {"before": {"eV_against_the_top_on_the_structures_mesh": -0.19, "parting_Rh1–O13_Å": 2.12, "bonded": "Rh to 2 Si; C to 1 Si; C to 2 Si"}, "top": {"eV_against_the_top_on_the_structures_mesh": 0.0, "parting_Rh1–O13_Å": 2.54, "bonded": "Rh to 2 Si; C to 1 Si; C to 2 Si"}, "after": {"eV_against_the_top_on_the_structures_mesh": -1.42, "parting_Rh1–O13_Å": 3.9, "bonded": "Rh to 4 Si; C to 1 Si; C to 2 Si"}}, "at_the_top": {"bonds_to_the_slab_Å": {"Rh1–Si(l)": [2.38, 2.47], "C2–Si(l)": [1.92], "C12–Si(l)": [1.95, 1.97]}, "own_bonds_Å": {"Rh1–C5": 2.3, "C2–C5": 1.51, "Rh1–C7": 2.21, "C5–C7": 1.39, "Rh1–C10": 1.83, "C10–O11": 1.16, "C12–O13": 1.24}, "bader_charge_e": -2.1, "bader_charges_e": {"Rh1": 0.09, "C2": -0.62, "C5": -0.07, "C7": -0.11, "C10": 0.91, "O11": -1.13, "C12": -0.25, "O13": -1.08}, "work_function_eV": {"the_layer_alone": 4.66, "with_it": 4.63}, "wavenumbers_cm-1": "123i 44 60 80 101 106 150 157 185 236 276 290 318 328 371 399 410 499 578 583 670 732 877 899 925 1032 1116 1157 1230 1362 1386 1450 1484 1925 2893 2954 2996 3024 3111", "structure_Å": "Rh1 0.00 0.00 3.37; C2 2.54 -1.99 3.52; H3 3.55 -2.18 3.93; H4 1.83 -2.61 4.10; C5 2.22 -0.53 3.66; H6 2.76 0.14 2.97; C7 1.67 0.04 4.81; H8 1.79 1.11 5.01; H9 1.43 -0.59 5.67; C10 -0.80 -1.49 4.07; O11 -1.22 -2.51 4.46; C12 0.53 2.41 2.04; O13 0.07 2.54 3.18; Si(l) 0.28 0.74 1.03; Si(l) -1.91 -0.01 1.93; Si(l) 2.53 -2.69 1.72; Si(l) 1.67 3.69 1.09"}}, "notes": ["On the clean face, the Rh–C distance is already 2.80 Å in the minimum before the saddle, which is past what counts as a bond."], "doubts": ["Some of these results are doubtful; see the notes after them."], "notes_on_the_results": {"doubts": ["In rev-vdW-DF2 1 of 5 starts of Rh(CH2CHCH2)(CO)2* didn't stay as they were. The lowest of those became Rh(CO)2* + CH2CHCH2*, 0.10 eV above the given state, which may be short-lived."]}, "run_times": ["a search for a fragment's layers with the learned potential PET-MAD (132 atoms): 6,828 s on 16 vCPUs (AMD EPYC).", "anneals by molecular dynamics, and relaxations with a learned potential, and not DFT (116 atoms): 104 s on one shared H100.", "relaxations with a learned potential, and not DFT (116 atoms): 1 s on one shared H100.", "rev-vdW-DF2 relaxation of a slab in our DFT code, 5 runs (116 atoms): 104 to 206 s each on 16 vCPUs (AMD EPYC, Intel Xeon).", "rev-vdW-DF2 single point on a slab in our DFT code, with a search for lower electronic states, 4 runs (116 to 129 atoms): 54 to 609 s each on 16 vCPUs (AMD EPYC, Intel Xeon).", "a search for a fragment's poses with the learned potential PET-MAD (129 atoms): 1,900 s on 16 vCPUs (AMD EPYC).", "a search for a step's saddles with the learned potential PET-MAD (129 atoms): 3,621 s on 16 vCPUs (Intel Xeon).", "rev-vdW-DF2 search for a saddle and its ends in our DFT code, with the learned potential PET-MAD choosing the steps (129 atoms): 1,918 s on 16 vCPUs (Intel Xeon).", "r²SCAN+rVV10 single point on a slab in our DFT code, with a search for lower electronic states, 2 runs (116 to 129 atoms): 153 to 300 s each on 16 vCPUs (AMD EPYC, Intel Xeon).", "optB88-vdW single point on a slab in our DFT code, with a search for lower electronic states, 2 runs (116 to 129 atoms): 84 to 109 s each on 16 vCPUs (Intel Xeon).", "RPBE single point on a slab in our DFT code, with a search for lower electronic states, 2 runs (116 to 129 atoms): 56 to 69 s each on 16 vCPUs (Intel Xeon).", "rev-vdW-DF2 force constants of an adsorbate by finite differences in our DFT code, 3 runs (129 atoms): 892 to 2,471 s each on 16 vCPUs (Intel Xeon)."]}